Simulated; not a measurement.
{"formula": "MnPt3O6", "space_group": "Cmmm", "property": "Bader charges", "method": {"name": "r²SCAN+U (U = 1.7 eV on Mn), with Bader's analysis of the density", "program": "our DFT code", "known_error": "In our tests on over 100 crystals, our DFT code's and VASP's mean charges of an element differed by 0.01 e in the median, and by about 0.3 e at most, in perchlorates, where our DFT code's match a calculation with all the electrons."}, "notes": ["Sites are numbered by element in the order of the structure's list, and are given only where an element's atoms differ by 0.05 e or more.", "A Bader charge is not an oxidation state: in a salt it's usually smaller, and in an alloy it also counts how the atoms share the space.", "Our own script averages the atoms' charges, and gives any maximum of the density on a bond between two like atoms of a non-metal or metalloid to those atoms.", "The values leave out spin–orbit coupling.", "The remaining notes are on the crystal's structure and ground state.", "In our tests on oxides of divalent Mn or Ni, the gap in r²SCAN with a U was mostly too narrow, by up to 1.8 eV.", "r²SCAN+U can choose the wrong magnetic order, or give one to a crystal that really has none."], "structure": {"cell": {"a": 7.153, "b": 10.042, "c": 3.185}, "sites": [["Mn", "2a", 0, 0, 0], ["Pt", "2b", 0.5, 0, 0], ["Pt", "4f", 0.25, 0.25, 0.5], ["O", "4j", 0, 0.1534, 0.5], ["O", "8p", 0.2102, 0.372, 0]], "relaxed_in": "r²SCAN+U (U = 1.7 eV on Mn)", "starting_structure": "a calculated one from the Materials Project"}, "values": {"mean_charges_e": {"Mn": 1.58, "Pt": 1.39, "O": -0.96}, "charges_of_unlike_sites_e": {"Pt1": 1.0, "Pt2": 1.58, "O1": -1.04, "O2": -0.92}, "mean_basin_volumes_Å3": {"Mn": 10.1, "Pt": 14.4, "O": 10.2}}, "ground_state": {"method": "r²SCAN+U", "program": "our DFT code", "energy_above_hull_meV_per_atom": 0, "magnetic_order": "antiferromagnetic"}, "run_times": {"this_property": ["Our DFT code, r²SCAN+U single point with Bader charges (20 atoms, 180 k-points, spin-polarised): 20 s on 16 vCPUs (AMD EPYC)."]}}